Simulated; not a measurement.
{"material": "amorphous Fe₆₀B₂₀P₁₂Co₈", "nominal_atomic_percent": {"B": 20.0, "Co": 8.0, "Fe": 60.0, "P": 12.0}, "how_its_cells_were_made": "The learned potential PET-OMat-S 1.0 cooled 4 melts of about 100 atoms (starting temperature 2600 to 2800 K) at 72 to 76 K/ps, with its pressure corrected to DFT's, to 45% of their starting temperature, and then to 300 K in a few ps. VASP, in r²SCAN at one k-point, with collinear spin from a ferromagnetic start, then relaxed each glass's atoms and volume at 0 K. So fast a quench leaves more disorder than a real glass has, and the composition may really crystallise or unmix.", "cell": "Number 1 of 2. One cell's values scatter about the glass's.", "atoms_in_the_cell": {"B": 20, "Co": 8, "Fe": 60, "P": 12}, "structure": {"method": "A learned potential's quench, relaxed in r²SCAN by VASP.", "cubic_cell_side_angstrom": 10.117, "positions_angstrom": {"B": [[7.56, 7.3, 8.64], [3.83, 0.31, 5.97], [7.95, 5.66, 4.71], [6.81, 2.49, 4.94], [0.06, 0.36, 2.66], [6.71, 2.37, 1.55], [1.33, 4.17, 8.75], [6.02, 1.2, 4.0], [9.72, 5.95, 5.51], [9.81, 3.57, 2.32], [9.7, 0.5, 0.78], [0.41, 5.1, 9.95], [2.28, 2.24, 3.55], [1.73, 0.47, 3.53], [2.03, 1.43, 7.72], [5.46, 10.08, 0.05], [6.2, 6.35, 1.01], [2.52, 5.26, 6.14], [7.31, 4.39, 7.62], [6.56, 9.24, 1.29]], "Co": [[5.48, 0.72, 2.07], [7.06, 5.51, 9.4], [0.31, 2.12, 3.62], [9.14, 4.35, 8.51], [0.76, 5.42, 7.17], [3.01, 8.95, 9.43], [0.86, 0.57, 9.18], [5.55, 3.47, 7.98]], "Fe": [[8.57, 9.34, 2.18], [7.45, 3.1, 9.71], [6.17, 0.26, 5.86], [7.74, 7.62, 0.61], [6.44, 4.44, 5.63], [3.31, 5.16, 8.22], [0.17, 9.82, 4.78], [8.18, 6.21, 6.93], [5.8, 6.23, 7.51], [4.59, 8.76, 6.99], [0.37, 2.6, 7.63], [1.01, 4.01, 5.17], [9.49, 6.73, 9.1], [5.27, 2.02, 10.11], [9.75, 5.27, 3.51], [6.06, 4.34, 1.3], [6.56, 7.32, 5.24], [3.61, 2.45, 1.94], [4.08, 6.53, 5.54], [1.0, 6.14, 1.56], [7.45, 0.68, 0.46], [3.41, 3.86, 4.47], [0.13, 2.94, 0.13], [5.13, 7.96, 1.8], [1.79, 6.63, 9.4], [6.49, 0.68, 8.32], [1.99, 9.7, 6.99], [5.85, 8.24, 9.42], [9.96, 7.95, 6.53], [1.02, 8.41, 3.04], [7.81, 3.8, 3.31], [0.46, 8.67, 0.68], [5.53, 3.05, 3.31], [3.92, 1.0, 4.0], [8.83, 4.1, 5.89], [5.48, 5.63, 3.71], [8.75, 1.94, 1.91], [4.26, 6.11, 0.42], [7.62, 2.35, 6.92], [2.32, 7.31, 7.04], [9.12, 0.31, 6.99], [3.21, 6.73, 3.07], [9.0, 7.49, 4.31], [3.2, 9.58, 2.29], [2.58, 3.28, 7.01], [1.65, 4.04, 2.75], [6.55, 9.23, 3.49], [4.88, 2.23, 5.86], [4.06, 0.88, 7.97], [8.15, 1.06, 4.22], [1.5, 6.47, 4.73], [8.7, 9.17, 9.12], [1.46, 1.44, 1.46], [7.1, 8.64, 7.27], [7.4, 6.38, 2.75], [8.77, 4.91, 1.05], [2.68, 2.52, 9.35], [2.71, 8.94, 4.84], [2.3, 4.44, 0.52], [2.01, 1.47, 5.52]], "P": [[0.83, 8.54, 8.52], [4.42, 4.49, 6.43], [3.9, 4.7, 2.31], [9.35, 7.18, 2.08], [4.02, 7.22, 8.55], [4.69, 8.11, 4.06], [4.5, 4.02, 9.78], [9.74, 2.01, 5.61], [3.47, 0.71, 0.35], [8.1, 9.16, 5.32], [2.61, 7.71, 1.17], [8.84, 1.47, 8.89]]}}, "density": {"method": "The volume that VASP's r²SCAN gave after the learned potential's quench.", "known_error": "Against 31 measured amorphous metals it was 3% high on average, and its root-mean-square error in a change was 9%.", "g_per_cm3": 7.07}}